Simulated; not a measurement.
{"formula": "ZnTiO3", "space_group": "R-3", "property": "point defect", "of": {"defect": "N on O's site"}, "method": {"name": "HSE06 supercell at one k-point, with the atoms relaxed from where r²SCAN left them after a search in PBEsol, and corrected for its size, with r²SCAN's changes of energy in a larger supercell of 190 atoms", "program": "VASP 6.6.1, with our DFT code for the band gap and the permittivities, and pydefect 0.10.1 for the correction", "known_error": "Only two deep acceptors' levels were checked, which were 0.06 and 0.13 eV deeper than measured; those tests had no larger supercell and no relaxation in the hybrid."}, "notes": ["Charges from +3 to −1 were calculated, in a supercell of 80 atoms whose images lie 10.1 Å apart. There, at one mean-value k-point, away from Γ, VASP relaxed 52 defect structures with PBEsol, and then, with r²SCAN, the best at each charge that the defect held. A relaxation stops, often at its first step in the second functional, once it is predicted to gain under 4 meV more in the first or 8 meV in the second, and that gain is counted. One that runs out of steps may have up to 50 meV left. The size correction (after Kumagai and Oba) uses a static permittivity of 20 to 26 by axis.", "In such a compound of Ti, HSE06's gap may be too wide as well as too narrow, and the levels' depths err with it.", "The remaining notes are on the crystal's structure and ground state.", "In a wide-gap oxide of Ti, V, Nb, Ta, Mo or W, the gap in r²SCAN is typically 0 to 15% below the measured edge of absorption, by our tests."], "caution": "Some of these results are doubtful; see the notes after them.", "structure": {"cell": {"a": 5.071, "c": 13.874}, "sites": [["Zn", "6c", 0, 0, 0.1395], ["Ti", "6c", 0, 0, 0.3542], ["O", "18f", 0.0163, 0.3702, 0.9209]], "relaxed_in": "r²SCAN", "starting_structure": "a calculated one from the Materials Project"}, "values": {"host_band_gap_eV": 4.88, "stable_charges": [3, 1, -1], "further_charges_may_be_stable": true, "transition_levels": [{"charges": "+3/+1", "above_valence_band_eV": 1.83, "below_conduction_band_eV": 3.05}, {"charges": "+1/-1", "above_valence_band_eV": 1.85, "below_conduction_band_eV": 3.03}]}, "ground_state": {"method": "r²SCAN", "program": "our DFT code", "energy_above_hull_meV_per_atom": 9, "magnetic_order": "none"}, "notes_on_the_results": {"notes": ["VASP then relaxed the perfect cell and five of the defect's structures in HSE06, on the same lattice. The perfect cell's atoms moved by up to 0.02 Å, which gained 0.14 eV, and the defect's structures were given the same moves beforehand. The valence-band top is the perfect cell's highest level, moved by r²SCAN's step from its k-point to the true top. The gap of 4.88 eV is HSE06's by our DFT code on r²SCAN's structure, plus the 0.11 eV by which relaxing widened it at the cell's k-point.", "With r²SCAN, VASP also relaxed the states that are stable or nearly so in a larger supercell, of 190 atoms whose images lie 13.6 Å apart, and corrected them likewise. That changed their energies by +0.07 eV at +3, +0.08 eV at +2, +0.03 eV at +1, 0.00 eV at 0 and 0.00 eV at −1. HSE06 wasn't run in that cell, and its energies at those charges are given the same changes.", "As the Fermi level rises through the gap, the defect's charge goes from +3 to +1, then −1. (+3/+1) lies 1.83 eV above the valence-band top and 3.05 eV below the conduction-band bottom. It takes more than one electron at once (negative U), and there the charge +2 lies 0.14 eV higher. (+1/−1) lies 1.85 eV above the valence-band top and 3.03 eV below the conduction-band bottom. It takes more than one electron at once, but there the charge 0 lies 0.07 eV higher, so near that a negative U isn't shown.", "Counting from the valence-band top, the study from r²SCAN's energies, in HSE06's gap of 4.77 eV on r²SCAN's structure, has (+3/0) at 1.63 eV; (0/−1) at 1.82 eV.", "At a charge of −1, it has 2 Ti at 1.82 to 1.97 Å and 2 Zn at 1.98 to 2.10 Å, where O had 2 Ti at 1.86 to 2.08 Å and 2 Zn at 2.03 to 2.24 Å. At a charge of +1, it has 1 O at 1.48 Å, 1 Zn at 2.01 Å and 2 Ti at 2.05 Å, where O had 2 Ti at 1.86 to 2.08 Å and 2 Zn at 2.03 to 2.24 Å (of which 1 Zn is now 2.64 Å away), and lies 0.5 Å off the site, and one O atom has moved 1.0 Å towards the defect's site. At a charge of +3, it has 2 O at 1.44 Å and 1 Zn at 2.11 Å, where O had 2 Ti at 1.86 to 2.08 Å and 2 Zn at 2.03 to 2.24 Å (of which 1 Zn is now 3.50 Å away and 2 Ti are now 2.23 to 2.44 Å away), and lies 1.2 Å off the site, and one O atom has moved 0.8 Å towards the defect's site.", "The defect's own relaxation in HSE06 gained 0.02 eV at +3, 0.02 eV at +2, 0.01 eV at +1, 0.01 eV at 0 and 0.00 eV at −1.", "The following capture's numbers are only for information, and aren't settled, since one of its two states isn't counted as stable. At a charge of 0 the defect can capture an electron from the conduction-band bottom, which frees 3.09 eV. The atoms then move, by 2.1 amu^½ Å in mass-weighted distance, and give 1.13 eV to phonons, so the emission peaks at 1.97 eV. Of that relaxation, 0.33 eV is the correction for the cell's size, mostly for the ions' polarisation beyond it. The motion and its forces are only those within the cell. By the forces that set off that motion, the phonons' mean energy is 63 meV, and so the Huang–Rhys factor is 18. That makes the band 0.62 eV wide at half its height in the cold, and 0.68 eV at 300 K. The two states' parabolas cross 0.86 eV up, which is the classical barrier to capture without light. Any error in HSE06's gap passes into these energies. This capture is at the level (0/−1), 1.79 eV above the valence-band top and 3.09 eV below the conduction-band bottom. That isn't among the levels above, since the state at a charge of 0 misses being stable by 0.07 eV where it comes nearest. In that state, with one unpaired electron and 70% of the atoms' spin on one N, it has 2 Ti at 1.97 to 2.08 Å and 2 Zn at 2.00 to 2.23 Å, where O had 2 Ti at 1.86 to 2.08 Å and 2 Zn at 2.03 to 2.24 Å.", "No charge more positive than +3 was calculated, though it may reach one, so a level may be missing. Only the nearest neighbours are listed, so longer bonds may be left out.", "The remaining notes are on the crystal's structure and ground state.", "Only estimates put some other structures of this formula higher, so one may still be lower. They rest partly on a stored DFT result in our DFT code's r²SCAN, and partly on structures that a learned potential relaxed, and DFT didn't."]}, "run_times": {"this_property": ["Our DFT code, r²SCAN single point (10 atoms, 98 k-points): 4 s on 4 vCPUs (AMD EPYC 9R14).", "Our DFT code, HSE06 single point with band energies (10 atoms, 4×4×4 k-mesh, bands at 4 k-points): 33 s on 16 vCPUs (AMD EPYC).", "Our DFT code, r²SCAN single point with band energies (10 atoms, 6×6×6 k-mesh, bands at 4 k-points): 7 s on 4 vCPUs (AMD EPYC).", "Our DFT code, r²SCAN DFPT Γ-point phonons, permittivity and Born charges with their ground state (10 atoms, 98 k-points, further k-points of its own for the field's response): 13 s on 16 vCPUs (AMD EPYC).", "pydefect, finite-size charge corrections, 62 runs: 2 to 4 s each on 4 vCPUs, summing to 2.4 min.", "Its runs, timed or not, include those on the perfect crystal, and the semilocal search for the defect's structures."]}}